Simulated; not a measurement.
{"formula": "CaAl4O7", "space_group": "C2/c", "property": "point defect", "of": {"defect": "Cl on O's site", "site": ["O", "8f", 0.1185, 0.2549, 0.6489]}, "method": {"name": "r²SCAN supercell at one k-point, searched from several starting structures in PBEsol, corrected for its size, and set against HSE06's band edges", "program": "VASP 6.6.1, with our DFT code for the band edges and the permittivity, and pydefect 0.10.1 for the correction", "known_error": "Twenty donors' levels were 0.15 eV from measured ones on average, but the seven deeper than 0.1 eV were 0.4 off and the worst 1.4; formation energies were 0.5 eV off for Schottky and Frenkel pairs, nearly all in halides, and a like calculation of neutral oxygen vacancies was 0.8 eV off."}, "notes": ["The remaining notes are on the crystal's structure and ground state.", "The gap in r²SCAN is typically 20 to 30% too narrow, by our tests."], "caution": "Some of these results are doubtful; see the notes after them.", "structure": {"cell": {"a": 12.855, "b": 8.876, "c": 5.449, "beta": 106.51}, "sites": [["Ca", "4e", 0, 0.1937, 0.25], ["Al", "8f", 0.1204, 0.4405, 0.7442], ["Al", "8f", 0.1632, 0.0861, 0.8038], ["O", "4e", 0, 0.4681, 0.25], ["O", "8f", 0.1152, 0.0532, 0.0689], ["O", "8f", 0.1185, 0.2549, 0.6489], ["O", "8f", 0.1929, 0.4436, 0.0808]], "relaxed_in": "r²SCAN", "starting_structure": "a measured one from the Crystallography Open Database"}, "values": {"host_band_gap_eV": 5.83, "stable_charges": null, "transition_levels": [{"charges": "+1/0", "above_valence_band_eV": null, "below_conduction_band_eV": null}, {"charges": "0/-1", "above_valence_band_eV": null, "below_conduction_band_eV": null}], "formation_energy_with_fermi_level_at_valence_band_top_eV": {"+1": -1.22, "0": null, "-1": 8.25}, "formation_energy_with_fermi_level_in_mid_gap_eV": 1.69, "growth_for_these_energies": {"favours_the_defect": "most", "chemical_potentials_from_elements_at_0_K_eV": {"Cl": -3.91, "O": -5.51}, "in_equilibrium_with": ["elemental Al", "solid Al₂O₃ from the Materials Project", "solid Ca₆Al₇O₁₆Cl from the Materials Project"]}, "unpaired_electrons": {"+1": 0, "0": 1, "-1": 0}}, "ground_state": {"method": "r²SCAN", "program": "our DFT code", "energy_above_hull_meV_per_atom": 3, "magnetic_order": "none"}, "notes_on_the_results": {"notes": ["Charges from +1 to −1 were calculated, in a supercell of 96 atoms whose images lie 10.4 Å apart. There, at one mean-value k-point, away from Γ, VASP relaxed twelve defect structures with PBEsol, and then, with r²SCAN, the best at each charge that the defect held. A relaxation stops, often at its first step in the second functional, once it is predicted to gain under 4 meV more in the first or 8 meV in the second, and that gain is counted. One that runs out of steps may have up to 50 meV left. The size correction (after Kumagai and Oba) uses a static permittivity of 6.2 to 13.5 by axis. Of three sites it is on the one that is lowest at a charge of +1, by 0.07 and 0.18 eV in PBEsol. Its other charges were started only there, and on another site its levels may differ. Of the four sites that O has, only three were calculated.", "Aligned by the mean electrostatic potential, HSE06's valence-band top lies 0.83 eV below r²SCAN's, and its conduction-band bottom 0.22 eV above r²SCAN's, whose gap is 4.78 eV with the supercell's settings. Unless it is said below, a deep level stays put while those edges move, so its depth changes by that edge's shift.", "The charges' crossing (+1/−1) lies 4.74 eV above the valence-band top.", "At a charge of +1, it has 2 Al at 2.24 Å and 1 Ca at 2.75 Å, where O had 2 Al at 1.73 Å and 1 Ca at 2.34 Å, and lies 0.7 Å off the site. At a charge of −1, it has 8 Al at 2.60 to 3.41 Å, 7 O at 2.73 to 3.03 Å and 2 Ca at 2.91 to 3.42 Å, where O had 2 Al at 1.73 Å, 1 Ca at 2.34 Å and 3 O at 2.77 to 3.02 Å, and lies 2.1 Å off the site. At a charge of 0 the defect has the localised electron. 29% of its orbital is on one Cl, with 25% in all on two Al and 23% in all on three O nearby. The Cl's 2 bonds to Al, of 2.24 Å, lengthen by between 0.05 and 0.24 Å, and its bond to Ca, of 2.75 Å, lengthens by 0.13 Å. The Cl moves 0.75 Å relative to those neighbours.", "These energies put the crystal 3 meV per atom above its competing phases of other formulas, which is within the functional's error, so it is taken as level with them, which narrows the chemical potentials' range or fixes them.", "The following capture's numbers are only for information, and aren't settled, since the energy of one of its two charges isn't. At a charge of 0 the defect can capture a hole from the valence-band top, which frees 4.55 eV. The atoms then move, by 6.8 amu^½ Å in mass-weighted distance, and give 2.56 eV to phonons, so the emission peaks at 1.99 eV. Of that relaxation, 0.49 eV is the correction for the cell's size, mostly for the ions' polarisation beyond it. The motion and its forces are only those within the cell. By the forces that set off that motion, the phonons' mean energy is 46 meV, and so the Huang–Rhys factor is 55. That makes the band 0.81 eV wide at half its height in the cold, and 0.96 eV at 300 K. The two states' parabolas cross 0.38 eV up, which is the classical barrier to capture without light. Any error in HSE06's gap passes into these energies.", "At a charge of 0 the electron is loosely trapped. In our tests such ones came out up to 1.1 eV deeper than in HSE06, so that charge's energy and levels aren't settled.", "These numbers aren't settled, and are only for information. The charges that came out stable are +1, 0 and −1. With the Fermi level at the valence-band top, the formation energy came out at 3.33 eV at a charge of 0. A localised carrier's energy is from an orbital of the distorted cell without it, and moves with its band edge from r²SCAN to HSE06. Counted from the valence-band top, the runs put the level (+1/0) at 4.55 eV and the level (0/−1) at 4.92 eV.", "Cl₂ and O₂ are taken as no richer than at 1000 K and 1 bar, and all else is at 0 K. With the Fermi level less than 1.22 eV above the valence-band top its energy is below zero, so it would form until it had pushed the Fermi level back.", "At a charge of −1 it has moved so far that it is really an interstitial beside a vacancy. Only the nearest neighbours are listed, so longer bonds may be left out. HSE06 often makes so wide a gap too narrow, by a few tenths of an eV or, in the widest, by over 2 eV, so levels may lie further from one edge or both than is given, and one just inside the true gap may be missed. The edges' error also passes into the formation energies of charged states, and of those with a shallow or localised carrier."]}, "run_times": {"this_property": ["Our DFT code, r²SCAN single point (24 atoms, 36 k-points): 13 s on 4 vCPUs (AMD EPYC).", "Our DFT code, HSE06 single point (24 atoms, 30 k-points): 58 s on 16 vCPUs (AMD EPYC).", "Our DFT code, r²SCAN single point with band energies (24 atoms, 60 k-points, bands at 4 k-points): 16 s on 4 vCPUs (AMD EPYC).", "Our DFT code, r²SCAN DFPT Γ-point phonons, permittivity and Born charges with their ground state (24 atoms, 36 k-points, further k-points of its own for the field's response): 36 s on 16 vCPUs (AMD EPYC).", "pydefect, finite-size charge corrections, 15 runs: 2 to 4 s each on 4 vCPUs (AMD EPYC), summing to 42 s.", "Its runs, timed or not, include those on the perfect crystal, and any on an element, but not those behind its hull of competing phases."]}}